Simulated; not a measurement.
{"formula": "Ca3Cu2Zn2P4", "space_group": "P-3m1", "property": "quasiparticle band gap", "method": {"name": "G₀W₀ from HSE06 with the DFT code's correction for the incomplete basis, without phonons or spin–orbit coupling, but for the values that name the coupling", "program": "The DFT code, with the basis correction from", "known_error": "In our tests on 40 compounds of Cu, G₀W₀ from HSE06 with the basis correction and the self-energy's diagonal alone missed 27 measured band gaps by 0.2 eV on average (by 5% in the median) and by 0.9 at worst, and was too wide in 20 and too narrow in 7. It lay from 0.15 eV above to 0.96 eV above the 13 measured optical gaps, which excitons can lower, and differed from them by 14% in the median. Spin–orbit coupling was included in 1 of those tests."}, "notes": ["For the gap with spin–orbit coupling, each band edge is moved as the coupling moves it in r²SCAN."], "structure": {"cell": {"a": 4.014, "c": 14.674}, "sites": [["Ca", "1a", 0, 0, 0], ["Ca", "2c", 0, 0, 0.268], ["Cu", "2d", "1/3", "2/3", 0.1352], ["Zn", "2d", "1/3", "2/3", 0.562], ["P", "2d", "1/3", "2/3", 0.3903], ["P", "2d", "1/3", "2/3", 0.8658]], "relaxed_in": "r²SCAN", "starting_structure": "a measured one from the Crystallography Open Database"}, "values": {"band_gap_eV": 1.01, "gap_type": "indirect", "valence_top_at": "Γ", "conduction_bottom_at": "L", "least_direct_gap_eV": 1.4, "least_direct_gap_at": "Γ", "numerical_error_eV": 0.25, "quasiparticle_weight_at_valence_top": 0.77, "quasiparticle_weight_at_conduction_bottom": 0.79, "gap_between_the_same_states_in_HSE06_eV": 0.65, "gap_between_the_same_states_with_bare_exchange_eV": 6.4, "band_gap_with_spin_orbit_eV": 1.0, "least_direct_gap_with_spin_orbit_eV": 1.38}, "ground_state": {"method": "r²SCAN", "program": "dft", "energy_above_hull_meV_per_atom": 0, "band_gap_eV": 0.18, "magnetic_order": "none"}, "notes_on_the_results": {"notes": ["On 72 k-points, with the screening and the empty bands cut off at 100 eV, G₀W₀'s gap is an unconverged 0.63 eV between the final edge states. Extrapolating the mesh, from 36 and 72 points, changes that by +0.01 eV. The DFT code's own correction for the incomplete basis, taken from two further runs on that finer mesh, one without it and one with it and with the program's own choice of bands and screening cutoff, changes it by +0.38 eV. The numerical error is about ±0.25 eV, mostly from the basis. The basis's share of that error isn't measured for this crystal, but is taken as 40% of the correction, and at least 0.25 eV.", "The compact d levels of Cu and Zn converge very slowly with the basis in GW, so where they form a band edge, the gap rests on the DFT code's correction for that basis, and may be off by a few tenths of an eV. Its accuracy isn't established for Zn, where the error may be larger.", "Spin–orbit coupling changes r²SCAN's gap by under 0.02 eV.", "As is usual, this G₀W₀ takes only the self-energy's diagonal, and linearises the quasiparticle equation. The weights Z are from the runs without the basis correction.", "The DFT code gives the quasiparticle levels and their correction for the basis, and our own scripts extrapolate them in k-points and interpolate them onto a denser mesh of k-points."]}, "run_times": {"this_property": ["G₀W₀@HSE06 quasiparticle energies with their ground state, 2 runs (11 atoms, 521 bands, 100 eV screening cutoff): 21 s (36 k-points) and 50 s (72 k-points) on 16 vCPUs (AMD EPYC).", "r²SCAN single point with band energies (11 atoms, 144 k-points, bands at 13 k-points): 10 s on 4 vCPUs (AMD EPYC).", "G₀W₀@HSE06 quasiparticle energies without the basis correction, with their ground state (11 atoms, 72 k-points, 521 bands, 100 eV screening cutoff): 1.9 min on 4 vCPUs (Intel Xeon).", "G₀W₀@HSE06 quasiparticle energies with the basis correction, with their ground state (11 atoms, 72 k-points, 327 bands, 100 eV screening cutoff): 1.8 min on 4 vCPUs (Intel Xeon).", "r²SCAN+SOC single point with band energies (11 atoms, 98 k-points, with a search for the band edges over many further k-points): 11 s on 16 vCPUs (AMD EPYC).", "Together these used 37 vCPU-minutes."]}}